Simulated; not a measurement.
{"formula": "CuHg(SeO3)2", "space_group": "P2_1/c", "property": "relaxed structure and ground state", "method": {"name": "rVV10", "program": "VASP 6.6.1", "in_general": "The crystal is relaxed with density functional theory in VASP, a plane-wave PAW code, using rVV10, a nonlocal van der Waals functional, with spin. DFT starts from a learned potential's guess (PET-MAD or PET-OMat) where that lies near the starting structure, and from the starting structure too where the guess goes far. A few collinear magnetic orders are tried wherever a moment survives, and the relaxation keeps the starting symmetry unless such an order lowers it. All this is at 0 K, for perfectly ordered crystals, without zero-point energy, spin–orbit coupling or a Hubbard U. VASP gives the energies, forces and stresses, and our own optimiser moves the atoms and the cell, with the stress corrected for the finite cutoff."}, "structure": {"cell": {"a": 7.744, "b": 10.482, "c": 7.465, "beta": 94}, "sites": [["Cu", "4e", 0.185, 0.0837, 0.4837], ["Hg", "4e", 0.2398, 0.0586, 0.0149], ["Se", "4e", 0.0695, 0.7228, 0.7425], ["Se", "4e", 0.4483, 0.6118, 0.1858], ["O", "4e", 0.0397, 0.6178, 0.9193], ["O", "4e", 0.0527, 0.618, 0.5573], ["O", "4e", 0.1388, 0.2093, 0.2861], ["O", "4e", 0.2858, 0.0056, 0.709], ["O", "4e", 0.3697, 0.0134, 0.3427], ["O", "4e", 0.4922, 0.6482, 0.4117]], "relaxed_in": "rVV10", "starting_structure": "a measured one from the Crystallography Open Database", "before_relaxation": {"space_group": "P2_1/c", "cell": {"a": 7.583, "b": 10.367, "c": 7.413, "beta": 95.01}, "sites": [["Cu", "4e", 0.1831, 0.082, 0.4806], ["Hg", "4e", 0.2398, 0.055, 0.0091], ["Se", "4e", 0.0682, 0.7185, 0.7444], ["Se", "4e", 0.4515, 0.6086, 0.1905], ["O", "4e", 0.0391, 0.6163, 0.9184], ["O", "4e", 0.0493, 0.6152, 0.5646], ["O", "4e", 0.1355, 0.2121, 0.2869], ["O", "4e", 0.293, 0.0078, 0.7077], ["O", "4e", 0.3685, 0.0153, 0.3411], ["O", "4e", 0.4971, 0.6423, 0.4134]]}}, "values": {"volume_Å3_per_atom": 15.11, "density_g_per_cm3": 5.69, "formation_energy_eV_per_atom": -0.74, "band_gap_eV": 0.9, "least_direct_gap_eV": 0.9, "magnetic_order": "antiferromagnetic", "net_spin_moment_μB_per_formula_unit": 0.0, "largest_atomic_spin_moment_μB": 0.59}, "measured": ["Measured at an unlisted temperature: a = 7.583 Å, b = 10.367 Å, c = 7.413 Å and β = 95.01° (Cao et al., Dalton Transactions, 2015; COD 7035128). The relaxed volume is 4.1% larger. In the measured cell, the relaxed fractional coordinates put every atom within 0.08 Å of its measured place."], "notes_on_the_results": {"notes": ["Relaxed CuHg(SeO₃)₂: space group P2_1/c, 40 atoms in the primitive cell, 15.11 Å³ per atom, 5.69 g/cm³", "Neighbours: Cu has 5 O (4 at 1.96 to 1.99 and 1 at 2.43 Å). Hg has 6 O at 2.31 to 2.73 Å [2 more O at 3.04 to 3.05 Å]. Se1 and Se2 have 3 O at 1.74 to 1.78 Å [SeO₃ trigonal pyramid]. O1 has 1 Se at 1.75 Å and 2 Cu at 1.96 and 2.43 Å. O2 has 1 Se at 1.76 Å and 2 Hg at 2.37 and 2.39 Å. O3 and O5 have 1 Se at 1.76 to 1.77 Å, 1 Cu at 1.98 to 1.99 Å (Se–O–Cu 117 to 118°) and 1 Hg at 2.62 to 2.73 Å. O4 has 1 Se at 1.78 Å, 1 Cu at 1.98 Å (Se–O–Cu 116°) and 1 Hg at 2.40 Å. O6 has 1 Se at 1.74 Å and 1 Hg at 2.31 Å (Se–O–Hg 105°). The shortest Cu–Cu distance is 3.38 Å, Cu–Hg 3.56 Å and Hg–Hg 3.90 Å.", "Formation energy: −0.740 eV per atom, from fcc Cu (space group Fm-3m), bcc Hg (space group Im-3m; rVV10 puts this form 18 meV per atom lower than α-Hg), trigonal Se (space group P3_121) and O₂ molecules.", "Magnetism: antiferromagnetic, with no net moment. Spins are opposed in all of the Cu–Cu pairs at 3.38 Å. The spins form alternating (100) layers, 2.9 to 4.9 Å apart. The moments within atomic spheres, whose radii are about 0.4 of each atom's shortest bond and so grow with it, are Cu ±0.59, O1 ±0.08, O3 ±0.08, O4 ±0.05, O5 ±0.07 μB.", "This is the lowest state found from 14 collinear starts. On the structure relaxed from parallel spins, rougher runs with fewer k-points give the states these energies in meV per Cu, by the share of Cu–Cu pairs that are opposed: all at 3.38 Å, half at 5.11 Å and all at 5.17 Å, −3.7; none at 3.38 Å, half at 5.11 Å and none at 5.17 Å, −2.1; this order (all at 3.38 Å, none at 5.11 Å and all at 5.17 Å), −1.4; none at 3.38 Å, none at 5.11 Å and all at 5.17 Å, −1.1; parallel, 0. With the full k-points, and relaxed only where that promised a gain, this state lies 1.4 meV per Cu below parallel spins. Relaxing this order promised next to no gain, so its structure is the one to which the parallel start relaxed. The order that is lowest in the list ends 0.9 meV per Cu above this one. The list leaves out further states, from −0.7 up.", "Band gap (rVV10): 0.90 eV, direct, at the zone-boundary point k = (0.5, 0.5, 0). Here k is in the reciprocal axes of the conventional cell."]}, "run_times": {"this_calculation": ["The learned potential PET-MAD, first guess at the structure, which DFT may not use (40 atoms): 31 s on 4 vCPUs (AMD EPYC).", "VASP, rVV10 single point, 24 runs: from 2.6 min (40 atoms, 16 k-points, spin-polarised, light settings) to 1.7 h (80 atoms, 16 k-points, spin-polarised) on 32 vCPUs, summing to 8.6 h.", "The learned potential PET-OMat, finite-difference Hessian to precondition DFT's relaxation (40 atoms): 18 s on 4 vCPUs (Intel Xeon).", "VASP, rVV10 relaxation (40 atoms, 16 k-points, spin-polarised, 6 steps): 39 min on 32 vCPUs (AMD EPYC).", "VASP, rVV10 single point with band energies (40 atoms, 32 k-points, bands at 122 k-points, spin-polarised): 1.7 h on 32 vCPUs (Intel Xeon).", "Together these used 349 vCPU-hours."]}}